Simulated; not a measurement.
{"formula": "NaCd2GaTe4", "space_group": "I-42m", "property": "effective masses", "method": {"name": "r²SCAN+rVV10 without spin–orbit coupling or phonons, as the bare bands' conductivity masses, averaged over each edge's carriers at 300 K", "program": "The DFT code and BoltzTraP2 26.3.1", "known_error": "In our tests against HSE06 with spin–orbit coupling, r²SCAN's mean masses were 8% off for the electrons of 12 semiconductors and 13% off for the holes of nine, which were mostly too light."}, "notes": ["A carrier's mass is the harmonic mean over directions.", "The distance to the next band is the least at one k-point, among the states within 0.1 eV of the edge.", "Spin–orbit coupling on its heavy atoms can change the masses markedly.", "The remaining notes are on the crystal's structure and ground state.", "The gap in r²SCAN+rVV10 is typically 20 to 30% too narrow, by our tests.", "With spin–orbit coupling a gap in r²SCAN+rVV10 is usually too narrow, so it needn't be nearer the real one than the gap without."], "values": {"electron_mass_mₑ": 0.15, "electron_masses_by_direction_mₑ": {"in the ab plane": 0.14, "along c": 0.15}, "electron_density_of_states_mass_mₑ": 0.14, "effective_density_of_conduction_states_at_300_K_per_cm3": 1.3e+18, "conduction_bottom_at": "Γ", "distance_to_the_next_conduction_band_eV": 1.22, "hole_mass_mₑ": 0.53, "hole_masses_by_direction_mₑ": {"in the ab plane": 0.7, "along c": 0.35}, "hole_density_of_states_mass_mₑ": 0.53, "effective_density_of_valence_states_at_300_K_per_cm3": 9.6e+18, "valence_top_at": "Γ", "distance_to_the_next_valence_band_eV": 0.15}, "structure": {"cell": {"a": 6.752, "c": 11.956}, "sites": [["Na", "2a", 0, 0, 0], ["Cd", "4d", 0, 0.5, 0.25], ["Ga", "2b", 0, 0, 0.5], ["Te", "8i", 0.2263, 0.2263, 0.3773]], "relaxed_in": "r²SCAN+rVV10", "starting_structure": "a calculated one from the Alexandria database"}, "ground_state": {"method": "r²SCAN+rVV10", "program": "dft", "energy_above_hull_meV_per_atom": 27, "magnetic_order": "none"}, "run_times": {"this_property": ["r²SCAN+rVV10 single point with band energies (8 atoms, 32 k-points, bands at 27 k-points): 15 s on 4 vCPUs (Intel Xeon).", "r²SCAN+rVV10 single point with band energies, 5 runs (8 atoms, 32 k-points): from 9 s (bands at 161 k-points) to 21 s (bands at 192 k-points) on 16 vCPUs, summing to 63 s.", "BoltzTraP2, band interpolation and Boltzmann transport (8 atoms, 4 bands, 474 irreducible k-points): 9 s on 4 vCPUs (AMD EPYC).", "Together these used 18 vCPU-minutes."]}}